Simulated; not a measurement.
{"formula": "PrIr2B2", "space_group": "Fddd", "property": "Bader charges", "method": {"name": "r²SCAN, with Bader's analysis of the density", "program": "our DFT code", "known_error": "In our tests on ten compounds of lanthanides with 4f in the core, our DFT code's charge on the lanthanide was 0.03 to 0.08 e higher than VASP's, and no other element's differed by more."}, "notes": ["A Bader charge is not an oxidation state: in a salt it's usually smaller, and in an alloy it also counts how the atoms share the space.", "Our own script averages the atoms' charges, and gives any maximum of the density on a bond between two like atoms of a non-metal or metalloid to those atoms.", "Electrons between the atoms, as in an electride, count as an atom's unless the density has a maximum there.", "The values leave out spin–orbit coupling.", "The remaining notes are on the crystal's structure and ground state.", "Pr is calculated as trivalent, with its 4f electrons held in the core, so their moment and levels are left out. Its PAW file is pslibrary's, regenerated with an added f projector that was set by agreement with VASP.", "The ground state's values with spin–orbit coupling are our DFT code's without it, plus the changes that VASP finds in r²SCAN, since our DFT code can't add it with our PAW files that hold 4f electrons in the core."], "values": {"mean_charges_e": {"Pr": 1.7, "Ir": -0.89, "B": 0.04}, "mean_basin_volumes_Å3": {"Pr": 19.1, "Ir": 19.7, "B": 8.6}}, "structure": {"origin_choice": 2, "cell": {"a": 6.072, "b": 9.417, "c": 10.595}, "sites": [["Pr", "8a", 0.125, 0.125, 0.125], ["Ir", "16g", 0.125, 0.125, 0.4947], ["B", "16f", 0.125, 0.4469, 0.125]], "relaxed_in": "r²SCAN", "starting_structure": "a calculated one from the Materials Project"}, "ground_state": {"method": "r²SCAN", "program": "our DFT code", "energy_above_hull_meV_per_atom": 0, "magnetic_order_without_4f_moments": "none"}, "run_times": {"this_property": ["Our DFT code, r²SCAN single point with Bader charges (10 atoms, 576 k-points): 44 s on 4 vCPUs (AMD EPYC)."]}}